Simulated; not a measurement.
{"formula": "LiLa2IrO6", "space_group": "P2_1/c", "property": "band gap", "method": {"name": "HSE06, without phonons or spin–orbit coupling", "program": "The DFT code (and the DFT code for the ground state's spin–orbit coupling)", "known_error": "In our one test on a magnet of a 4d or 5d metal HSE06's gap was about 2 eV wider than the measured one, and in 44 magnetic insulators of 3d metals it missed by 0.7 eV on average."}, "notes": ["Whether the gap is direct is judged in the zone of the magnetic cell, which is twice as large as the crystal's primitive cell and folds its bands.", "Spin–orbit coupling, which is left out, may change this gap.", "An atomic sphere holds only a third to three quarters of a 4d or 5d ion's spin.", "The remaining notes are on the crystal's structure and ground state.", "The magnetic orders were compared without spin–orbit coupling, which is strong on Ir, and can change which is lowest.", "r²SCAN can choose the wrong magnetic order, or give one to a crystal that really has none."], "caution": "Some of these results are doubtful; see the notes after them.", "values": {"band_gap_eV": 1.59, "gap_type": "indirect, but nearly direct", "least_direct_gap_eV": 1.61, "band_gap_with_spin_orbit_eV": null, "sizes_of_the_largest_moments_within_atomic_spheres_μB": {"Ir": 0.88, "O": 0.18}}, "structure": {"cell": {"a": 5.528, "b": 5.627, "c": 9.566, "beta": 124.04}, "sites": [["Li", "2a", 0, 0, 0], ["La", "4e", 0.2366, 0.0505, 0.7456], ["Ir", "2d", 0.5, 0, 0.5], ["O", "4e", 0.1663, 0.1993, 0.4558], ["O", "4e", 0.2679, 0.7203, 0.4592], ["O", "4e", 0.3325, 0.0171, 0.2541]], "relaxed_in": "r²SCAN", "starting_structure": "a measured one from the Crystallography Open Database"}, "ground_state": {"method": "r²SCAN", "program": "The DFT code, and the DFT code for spin–orbit coupling, in r²SCAN's locally collinear form", "energy_above_hull_meV_per_atom": 0, "band_gap_eV": 0.39, "band_gap_with_spin_orbit_eV": 0.43, "magnetic_order": "antiferromagnetic"}, "notes_on_the_results": {"notes": ["HSE06 can hold up moments and open a false gap in a compound of a 4d or 5d metal that is really a metal, as many ruthenates and molybdates are.", "HSE06 with spin–orbit coupling isn't set up here for magnets. The change that the coupling makes in r²SCAN would leave a gap of 1.62 eV, but what it does to this partly filled shell there needn't hold in HSE06.", "The remaining notes are on the crystal's structure and ground state.", "By the formula's charges, its Ir has four 5d electrons, and in an octahedron spin–orbit coupling usually leaves such an ion with no moment (J = 0). So the real crystal may well have no moments on Ir, and no order of them. In our tests K₂OsBr₆ and Ba₂YIrO₆ kept their moments even with the coupling, though both are really non-magnetic (Warzanowski et al., doi:10.1103/PhysRevB.108.125120, 2023; and Hammerath et al., arXiv:1707.06027, 2017).", "The two runs' gaps are 0.43 eV with the coupling and 0.40 eV without it. The gap with the coupling is given as it stands, so its difference from the ground state's own gap includes the change of PAW data. With the coupling, single spins ended up to 28° from their starting order and axis, so its changes include that.", "With spin–orbit coupling, Ir's spin density can point many ways within each atom, and r²SCAN has no unique form for that. The run with it takes the locally collinear form, which follows the spin's direction at each point. The gap and Ir's spin can depend strongly on that choice, and on the code. The projected form, which is the DFT code's default and takes only the spin along one axis, tends to give narrower gaps, and the multicollinear form wider ones. None is known to be the most accurate."]}, "run_times": {"this_property": ["HSE06 single point with band energies (40 atoms, 18 k-points, bands at 7 k-points, spin-polarised): 2.5 min on 32 vCPUs (AMD EPYC)."]}}